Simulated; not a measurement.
{"title": "Diffusion of N through TiSi, as an interstitial", "series": ["Light impurities in TiSi, between the sites", "N in silicides, between the sites"], "method": "Plane-wave PAW DFT in VASP 6.6.1, in a neutral periodic cell of the ideal crystal, of fixed size, with no spin–orbit coupling. The supercells have no spin, though PBEsol tested the guest's main structures for a moment. The learned potentials PET-MAD-S 1.6 and PET-OMat-S 1.0 proposed structures and shaped the optimiser's steps, and give none of the values. r²SCAN relaxed them with quicker settings: a coarse 2×2×2 k-mesh, a smearing of 0.2 eV, a cutoff of 400 eV, and softer PAW datasets, some with fewer semicore shells. Those also gave the guest's force constants, by central differences with the host held still. Its final energies are single points at 500 eV, with the recommended or harder datasets, on a 5×5×5 mesh in the coarse mesh's density (Harris's energy), extrapolated from a smearing of 0.1 eV to none. For those each structure was given any symmetry that it had within 0.1 Å, and stretched to those datasets' lattice, which was relaxed at 800 eV. r²SCAN+rVV10, PBEsol and RPBE gave single points at those structures on the coarse mesh, stretched to each one's own lattice (for r²SCAN+rVV10 only to first order, by the pressure), and take r²SCAN's correction for the mesh and its force constants. Each relaxed its own gases and elements.", "search": "Between them the potentials found 17 forms and tried 100 paths. r²SCAN's runs on those that could matter numbered 30 for single points, 2 for relaxations and 4 for searches for saddles. Each new saddle that converged was followed down to its ends. Twenty random cases were searched again, harder and from another seed but with the same potentials. They gave no path that was over 0.02 eV (1%) lower. The guest may push out a host atom that stays near, but the crystal has no other defect. In a real film, grain boundaries are often much faster than the lattice.", "definitions": "A migration barrier is the highest saddle of the lowest path found on which the guest can travel without end in those directions, over its lowest form. Directions are on the conventional cell's three axes. The diffusivity is a lone interstitial's, from harmonic transition-state theory for each hop found, summed over the crystal's network of them. It counts only the guest's own vibrations, and leaves out the host's, tunnelling, recrossing, expansion, melting and changes of phase. The theory fails where a barrier is under a few kT, and an error of 0.1 eV is 0.75 decades at 400 °C. The activation energy and D₀ are those of the tangent to ln D against 1/kT. The permeability is the interstitials' steady flux times a film's thickness, with 1 bar of each named gas on one side and no guest on the other. It assumes a dilute solution, surfaces in equilibrium with the gases, and that no compound of the guest forms, so under a reactive gas it's only a coefficient, to be scaled down to the guest's real activity. A relaxation volume is the defect's swelling of the crystal at a fixed shape: the rise in the cell's pressure times its volume, over the bulk modulus for an even scaling of the perfect crystal. A free crystal's can differ much where the crystal is anisotropic or its atoms shift under pressure, and a small one even in sign. The strain energy is roughly what the even swelling would release, and hasn't been taken off.", "known_errors": "The main method was set against measurements of B, C, N or O in compounds: 1 of its activation energies was off by 8% (0.17 eV too high). That had too few cases for a verdict. Any other quantity here is unchecked. In tests, a still finer mesh moved barriers by up to 0.04 eV (3%) in eight cases, harder datasets at 600 eV by up to 0.01 eV (1%) in six, and a self-consistent density by as much in five. The fine mesh's own correction can be 0.2 eV (about 10%), so the path that the coarse one chose may not be quite the lowest. The cell's size wasn't tested. Relaxation volumes come from the coarse mesh, and were up to 12% off for five interstitials, and probably about 20% for copper's vacancy, though one doubtful test gave 50%. A hop that seemed to lie well under the highest had only one single point, which can miss its top.", "host": {"name": "TiSi", "structure": "FeB type", "space_group": "Pnma (62)", "r²SCAN lattice constants, Å": [6.513, 3.634, 4.994], "r²SCAN bulk modulus, under a uniform stretch with no relaxation, GPa": 155, "supercell": "96 sites, about 12 Å or more from their images", "formation energy, eV per atom": {"r²SCAN": -0.8, "r²SCAN+rVV10": -0.82, "PBEsol": -0.85, "RPBE": -0.74}, "r²SCAN mean Bader charges, e": {"Ti": 1.23, "Si": -1.23}}, "traps": "In r²SCAN, the Si vacancy binds this guest by 2.67 eV. In r²SCAN, the Ti vacancy binds this guest by 0.68 eV. Such traps lower the effective diffusivity, but not the steady permeation by interstitials.", "values": {"migration barrier along [0 1 0], eV": {"static": {"r²SCAN": 0.95, "r²SCAN+rVV10": 1.01, "PBEsol": 1.19, "RPBE": 0.94}, "with zero-point energies": {"r²SCAN": 0.96, "r²SCAN+rVV10": 1.01, "PBEsol": 1.2, "RPBE": 0.94}}, "migration barrier in all three dimensions, eV": {"static": {"r²SCAN": 1.48, "r²SCAN+rVV10": 1.53, "PBEsol": 1.62, "RPBE": 1.4}, "with zero-point energies": {"r²SCAN": 1.47, "r²SCAN+rVV10": 1.52, "PBEsol": 1.61, "RPBE": 1.39}}, "agreement": "r²SCAN, r²SCAN+rVV10, PBEsol and RPBE put the lowest static barrier from 0.94 to 1.19 eV, a spread of 26% of r²SCAN's value.", "diffusivity in the fastest direction": {"direction, in r²SCAN at 400 °C": "along [0 1 0]", "log₁₀ D, with D in m²/s": {"100 °C": {"r²SCAN": -19.6, "r²SCAN+rVV10": -20.3, "PBEsol": -22.8, "RPBE": -19.4}, "400 °C": {"r²SCAN": -13.8, "r²SCAN+rVV10": -14.2, "PBEsol": -15.6, "RPBE": -13.7}, "800 °C": {"r²SCAN": -11.1, "r²SCAN+rVV10": -11.4, "PBEsol": -12.2, "RPBE": -11.0}}, "activation energy at 400 °C, eV": {"r²SCAN": 0.96, "r²SCAN+rVV10": 1.01, "PBEsol": 1.2, "RPBE": 0.94}, "log₁₀ D₀ at 400 °C, with D₀ in m²/s": {"r²SCAN": -6.6, "r²SCAN+rVV10": -6.6, "PBEsol": -6.6, "RPBE": -6.6}}, "diffusivity in the slowest direction": {"direction, in r²SCAN at 400 °C": "along [0 0 1]", "log₁₀ D, with D in m²/s": {"100 °C": {"r²SCAN": -26.4, "r²SCAN+rVV10": -27.1, "PBEsol": -28.3, "RPBE": -25.4}, "400 °C": {"r²SCAN": -17.5, "r²SCAN+rVV10": -17.9, "PBEsol": -18.5, "RPBE": -16.9}, "800 °C": {"r²SCAN": -13.4, "r²SCAN+rVV10": -13.6, "PBEsol": -14.0, "RPBE": -13.0}}, "activation energy at 400 °C, eV": {"r²SCAN": 1.48, "r²SCAN+rVV10": 1.53, "PBEsol": 1.62, "RPBE": 1.4}, "log₁₀ D₀ at 400 °C, with D₀ in m²/s": {"r²SCAN": -6.4, "r²SCAN+rVV10": -6.4, "PBEsol": -6.4, "RPBE": -6.4}}, "log₁₀ of the permeability in the fastest direction, in atoms m⁻¹ s⁻¹": {"under N₂": {"100 °C": {"r²SCAN": -2.5, "r²SCAN+rVV10": -1.4, "PBEsol": -1.1, "RPBE": -7.1}, "400 °C": {"r²SCAN": 6.6, "r²SCAN+rVV10": 7.2, "PBEsol": 7.4, "RPBE": 4.0}, "800 °C": {"r²SCAN": 10.9, "r²SCAN+rVV10": 11.3, "PBEsol": 11.4, "RPBE": 9.3}}, "under NH₃ and H₂": {"100 °C": {"r²SCAN": -5.7, "r²SCAN+rVV10": -4.7, "PBEsol": -7.6, "RPBE": -8.2}, "400 °C": {"r²SCAN": 7.4, "r²SCAN+rVV10": 7.9, "PBEsol": 6.3, "RPBE": 6.0}, "800 °C": {"r²SCAN": 13.6, "r²SCAN+rVV10": 14.0, "PBEsol": 13.0, "RPBE": 12.8}}}}, "the lowest form, in r²SCAN": {"form": "The guest lies 1.79 Å from the nearest site, which is one of Ti.", "guest's nearest atoms' distances, Å": {"Ti": [1.95, 1.96, 2.24, 2.24], "Si": [2.09, 2.09]}, "guest's Bader charge, e": -1.82, "guest's Bader volume, Å³": 10.6, "quanta of the guest's vibrations, meV": [23, 47, 85], "relaxation volume, Å³": 5.6, "strain energy of the fixed cell, eV": 0.01, "atoms around the guest (x y z from it, Å)": "Ti -1.94 0.00 -0.21; Ti 1.63 0.00 1.09; Si -0.38 -1.78 1.04; Si -0.38 1.78 1.04; Ti 0.52 -1.68 -1.39; Ti 0.52 1.68 -1.39; Si -0.98 0.00 2.56; Si -0.99 0.00 -2.68; Si 2.49 0.00 -1.56; Si 2.95 -1.82 -0.08; Si 2.95 1.82 -0.08"}, "the highest saddle for travel along [0 1 0], in r²SCAN": {"on a hop in which": "the guest moves 1.8 Å", "form": "The guest lies 1.23 Å from the nearest site, which is one of Si.", "guest's nearest atoms' distances, Å": {"Si": [1.68], "Ti": [1.86, 1.98]}, "guest's Bader charge, e": -1.89, "guest's Bader volume, Å³": 11.8, "quanta of the guest's vibrations across the path, meV": [56, 108], "relaxation volume, Å³": 11.7, "strain energy of the fixed cell, eV": 0.05, "atoms around the guest (x y z from it, Å)": "Si 0.28 0.65 1.52; Ti -0.85 0.55 -1.56; Ti 1.55 -1.23 -0.07; Ti -1.55 -1.17 1.06; Ti 1.57 2.32 -0.03; Si 0.75 -1.27 -2.56; Si 0.80 -1.31 2.64; Si -3.13 0.58 0.00; Ti -1.68 2.43 1.20; Si -2.59 -1.28 -1.46; Si 0.17 -3.08 1.09; Ti -0.71 -3.09 -1.36; Si 3.43 0.56 0.04"}, "the highest saddle for travel in all three dimensions, in r²SCAN": {"on a hop in which": "the guest moves 1.94 Å", "form": "The guest lies 1.31 Å from the nearest site, which is one of Si.", "guest's nearest atoms' distances, Å": {"Si": [1.7], "Ti": [1.87, 2.09, 2.09]}, "guest's Bader charge, e": -1.93, "guest's Bader volume, Å³": 11.8, "quanta of the guest's vibrations across the path, meV": [35, 100], "relaxation volume, Å³": 10.9, "strain energy of the fixed cell, eV": 0.04, "atoms around the guest (x y z from it, Å)": "Si 1.26 0.00 -1.14; Ti 0.07 0.00 1.87; Ti -0.74 -1.76 -0.85; Ti -0.74 1.76 -0.85; Si -2.34 0.00 0.32; Si -1.68 -1.86 1.77; Si -1.68 1.86 1.77; Ti 2.51 -1.84 0.35; Ti 2.51 1.84 0.35; Si 1.66 -1.89 -2.31; Si 1.66 1.89 -2.31; Ti 0.24 0.00 -3.46"}, "path": {"about": "These hops can be repeated without end, with any steps between forms that differ by under 0.35 Å, which are taken to have no barrier and aren't listed. Energies here are r²SCAN's with the quicker settings, which can be 0.1 eV or more off, over form A, which is the lowest. A form with no energy wasn't fully relaxed in DFT, and its shape may be a learned potential's.", "forms": {"A": {"energy, eV": 0.0, "form": "The guest lies 1.79 Å from the nearest site, which is one of Ti.", "guest's nearest atoms' distances, Å": {"Ti": [1.95, 1.96, 2.24, 2.24], "Si": [2.09, 2.09]}}, "B": {"energy, eV": null, "form": "The guest lies 1.06 Å from the nearest site, which is one of Si.", "guest's nearest atoms' distances, Å": {"Si": [1.66], "Ti": [1.85]}}}, "hops": [{"from": "A", "to": "B", "in which": "the guest moves 1.8 Å", "top, eV": 0.96}, {"from": "B", "to": "A", "in which": "the guest moves 1.8 Å", "top, eV": 0.96}]}, "run_times": ["a perfect crystal, relaxed in r²SCAN in VASP, 4 runs (2 to 8 atoms): 74 to 1,187 s each on 32 vCPUs (AMD EPYC, Intel Xeon).", "a perfect crystal, relaxed in PBEsol in VASP, 3 runs (2 to 8 atoms): 35 to 664 s each on 32 vCPUs (AMD EPYC).", "a perfect crystal, relaxed in RPBE in VASP, 3 runs (2 to 8 atoms): 33 to 858 s each on 32 vCPUs (AMD EPYC, Intel Xeon).", "a perfect crystal, relaxed in r²SCAN+rVV10 in VASP, 3 runs (2 to 8 atoms): 77 to 810 s each on 32 vCPUs (AMD EPYC, Intel Xeon).", "a reference gas, relaxed in r²SCAN in VASP, with its vibrations, 3 runs (2 to 4 atoms): 197 to 542 s each on 16 vCPUs (AMD EPYC).", "a reference gas, relaxed in PBEsol in VASP, with its vibrations, 3 runs (2 to 4 atoms): 131 to 211 s each on 16 vCPUs (AMD EPYC).", "a reference gas, relaxed in RPBE in VASP, with its vibrations, 3 runs (2 to 4 atoms): 90 to 210 s each on 16 vCPUs (AMD EPYC).", "a reference gas, relaxed in r²SCAN+rVV10 in VASP, with its vibrations, 3 runs (2 to 4 atoms): 550 to 1,448 s each on 16 vCPUs (AMD EPYC).", "single points in r²SCAN and r²SCAN+rVV10 in VASP, with Bader charges by critic2, and r²SCAN's levels on the fine mesh, 5 runs (96 to 97 atoms): 2,287 to 7,147 s each on 32 vCPUs (AMD EPYC, Intel Xeon).", "a PBEsol single point in VASP, on the coarse mesh, 5 runs (96 to 97 atoms): 532 to 697 s each on 16 vCPUs (AMD EPYC, Intel Xeon).", "a RPBE single point in VASP, on the coarse mesh, 5 runs (96 to 97 atoms): 429 to 925 s each on 16 vCPUs (AMD EPYC, Intel Xeon).", "a search for forms and paths with the learned potential PET-MAD-S 1.6, which only proposes structures (97 atoms): 971 s on 8 vCPUs (AMD EPYC).", "a search for forms and paths with the learned potential PET-OMat-S 1.0, which only proposes structures (97 atoms): 472 s on 8 vCPUs (Intel Xeon).", "the choice of the next runs, with any further paths from the learned potential PET-MAD-S 1.6, 5 runs: 2 to 259 s each on 4 vCPUs (AMD EPYC).", "a r²SCAN single point in VASP, to screen a proposed structure, 30 runs (97 atoms): 434 to 826 s each on 16 vCPUs (AMD EPYC, Intel Xeon).", "a r²SCAN relaxation in VASP, with the guest's force constants, 2 runs (97 atoms): 1,419 to 1,949 s each on 32 vCPUs (AMD EPYC).", "a r²SCAN search for a saddle in VASP, with the guest's force constants and a descent to its ends, 3 runs (97 atoms): 2,029 to 6,270 s each on 32 vCPUs (AMD EPYC, Intel Xeon).", "a r²SCAN search for a saddle in VASP, from an elastic band, with the guest's force constants and a descent to its ends (97 atoms): 8,236 s on 32 vCPUs (AMD EPYC).", "PBEsol single points in VASP, with and without spin, 2 runs (97 atoms): 1,093 to 1,596 s each on 16 vCPUs (AMD EPYC)."]}